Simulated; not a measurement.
{"formula": "CoP4O12", "space_group": "P-1", "property": "orbital make-up of the electronic states", "method": {"name": "r²SCAN+U (U = 2.3 eV on Co), with Löwdin's projections of the states", "program": "our DFT code", "known_error": "In our tests on eleven compounds of Cr to Ni, VASP's U, which acts on other orbitals than our DFT code's, gave the d states 1 to 9 points more of the valence edge, in one made the lowest empty state another band's, and moved the d states' centre up by up to 0.4 eV and the anion's p down by up to 0.6 in the five where those were compared, while another choice of orbitals often changes a share by 10 to 60% of itself."}, "notes": ["Our DFT code projects the states on free atoms' orbitals, made orthogonal by Löwdin's method, and our own script averages over energy, so counts and shares are approximate.", "A shell's centre is the mean energy of the middle 80% of its filled states, over all its element's atoms, and its marks are the means around their 10% and 90% points. Its count includes its share of the bonds, so a formally empty shell has one too.", "Energies are from the valence-band top, and states are counted down to −12 eV. A shell may have gaps between its marks, so its centre is a mean and needn't be a level. Weight in a distant band can pull a mark far out, and the centre too.", "The U lowers the filled states of the shell that it acts on and raises the empty ones, so these figures depend on its size.", "The shares of the highest filled and the lowest empty state are means over any states that are degenerate with them. Those within 0.3 eV can differ, since a flatter band nearby can outweigh that state.", "The rest of the states lies in shells that aren't named, such as most elements' outer s, or in no orbital, as between the atoms. Most metals' empty p shells aren't projected on, so their neighbours' counts and shares take in part of that weight.", "The remaining notes are on the crystal's structure and ground state.", "In our tests on oxides, the gap in r²SCAN with a U missed measured ones by 0.5 eV on average, and was about as often too wide as too narrow.", "r²SCAN+U can choose the wrong magnetic order, or give one to a crystal that really has none.", "With a U, an order of the d orbitals can distort a crystal far more than it really does."], "caution": "Some of these results are doubtful; see the notes after them.", "values": {"filled_shells": {"Co 3d": {"electrons_per_atom": 6.7, "centre_eV": -4.8, "lower_mark_eV": -7.4, "upper_mark_eV": -1.2}, "P 3p": {"electrons_per_atom": 1.1, "centre_eV": -5.84, "lower_mark_eV": -10.6, "upper_mark_eV": -1.9}, "O 2p": {"electrons_per_atom": 5.0, "centre_eV": -3.11, "lower_mark_eV": -7.5, "upper_mark_eV": -0.6}}, "shares_within_0.3_eV_of_the_valence_band_top_percent": {"O 2p": 92, "Co 3d": 4, "P 3p": 1, "the rest": 2}, "shares_within_0.3_eV_of_the_conduction_band_bottom_percent": {"O 2p": 83, "Co 3d": 9, "P 3p": 3, "the rest": 5}, "shares_of_the_highest_filled_state_percent": {"O 2p": 93, "Co 3d": 3, "P 3p": 1, "the rest": 3}, "shares_of_the_lowest_empty_state_percent": {"O 2p": 61, "Co 3d": 32, "P 3p": 3, "the rest": 4}, "other_spins_edge_below_the_valence_band_top_eV": 0.08, "other_spins_edge_above_the_conduction_band_bottom_eV": 0.39, "top_and_bottom_have_opposite_spins": false}, "structure": {"cell": {"a": 4.948, "b": 9.394, "c": 10.382, "alpha": 72.81, "beta": 86.44, "gamma": 83.53}, "sites": [["Co", "1a", 0, 0, 0], ["Co", "1g", 0, 0.5, 0.5], ["P", "2i", 0.1523, 0.262, 0.103], ["P", "2i", 0.2658, 0.6217, 0.7189], ["P", "2i", 0.4662, 0.7246, 0.4505], ["P", "2i", 0.4782, 0.9747, 0.1993], ["O", "2i", 0.0625, 0.2011, 0.9961], ["O", "2i", 0.0917, 0.5223, 0.6799], ["O", "2i", 0.1048, 0.7229, 0.8004], ["O", "2i", 0.2215, 0.024, 0.8258], ["O", "2i", 0.2316, 0.3149, 0.537], ["O", "2i", 0.288, 0.4031, 0.0503], ["O", "2i", 0.3098, 0.6186, 0.4107], ["O", "2i", 0.3257, 0.9166, 0.1094], ["O", "2i", 0.3407, 0.7545, 0.5863], ["O", "2i", 0.3474, 0.137, 0.2036], ["O", "2i", 0.4176, 0.8898, 0.354], ["O", "2i", 0.4772, 0.46, 0.213]], "relaxed_in": "r²SCAN+U (U = 2.3 eV on Co)", "starting_structure": "a calculated one from the Alexandria database"}, "ground_state": {"method": "r²SCAN+U", "program": "our DFT code", "energy_above_hull_meV_per_atom": 84, "magnetic_order": "ferrimagnetic", "kind_of_order_is_decided_in_this_method": false}, "notes_on_the_results": {"notes": ["What a shell has below the lowest energy that is counted, as in the 2s bands of N, O and F, is left out, so its count can be short. That limit may run through a band here, so the marks and centres of P 3p may depend on it.", "The remaining notes are on the crystal's structure and ground state.", "The crystal's relaxation moved far from the starting structure.", "The crystal's relaxation began in space group C2/m with 34 atoms in the primitive cell, and didn't keep that symmetry.", "The magnetic order is undecided, since the order that was lowest in rougher runs has no final run on this structure.", "The pattern of the opposed spins is in doubt, since the order that was lowest in rougher runs seems to lack a change of structure by which the ground state gained.", "The electrons with a U may settle in several states, and this is the lowest that a search found in this cell."]}, "run_times": {"this_property": ["Our DFT code, r²SCAN+U single point with density of states (34 atoms, 45 k-points, 462-point k-mesh for the density of states, spin-polarised): 4.5 min on 16 vCPUs (AMD EPYC)."]}}